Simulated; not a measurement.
{"formula": "BiMnSe2", "space_group": "R-3m", "property": "orbital make-up of the electronic states", "method": {"name": "r²SCAN+rVV10, with Löwdin's projections of the states", "program": "our DFT code", "known_error": "In our tests on 61 crystals, our DFT code and VASP agreed within 0.05 eV on a centre and 1 point on a share nine times in ten, but another choice of orbitals often changes a share by 10 to 60% of itself, and typically moves a centre by 0.1 eV, or by 0.3 for an early metal's d and 0.7 for a metal's p."}, "notes": ["Our DFT code projects the states on free atoms' orbitals, made orthogonal by Löwdin's method, and our own script averages over energy, so counts and shares are approximate.", "A shell's centre is the mean energy of the middle 80% of its filled states, over all its element's atoms, and its marks are the means around their 10% and 90% points. Its count includes its share of the bonds, so a formally empty shell has one too.", "Energies are from the Fermi level, and states are counted down to −12 eV, or −17 for Bi 6s, Bi 6p and Se 4p. A shell may have gaps between its marks, so its centre is a mean and needn't be a level. Weight in a distant band can pull a mark far out, and the centre too.", "Densities of states are of both spins, and are converged to about 5%, except beside narrow peaks and in dips. Those at the Fermi level are averaged over about 0.1 eV, so beside a steep edge they take in its tail.", "The rest of the states lies in shells that aren't named, such as most elements' outer s, or in no orbital, as between the atoms. Most metals' empty p shells aren't projected on, so their neighbours' counts and shares take in part of that weight.", "These states are calculated without spin–orbit coupling, which would split Bi 6p and Se 4p.", "The remaining notes are on the crystal's structure and ground state.", "Without a U, r²SCAN+rVV10 can turn an insulating sulfide or selenide with moments into a metal, as r²SCAN did GaV₄S₈ in our tests, though most such metals had no gap in HSE06 either.", "r²SCAN+rVV10 can give a metal moments that are too large, or that the real one lacks, and can choose the wrong order."], "caution": "The crystal's structure or ground state is in some doubt; see the notes after the results.", "structure": {"cell": {"a": 3.64, "c": 25.953}, "sites": [["Bi", "3a", 0, 0, 0], ["Mn", "3b", 0, 0, 0.5], ["Se", "6c", 0, 0, 0.1116]], "relaxed_in": "r²SCAN+rVV10", "starting_structure": "a calculated one from the Alexandria database"}, "values": {"filled_shells": {"Bi 6s": {"electrons_per_atom": 2.0, "centre_eV": -10.82, "lower_mark_eV": -12.7, "upper_mark_eV": -6.6}, "Bi 6p": {"electrons_per_atom": 2.8, "centre_eV": -2.78, "lower_mark_eV": null, "upper_mark_eV": -0.6}, "Mn 3d": {"electrons_per_atom": 5.3, "centre_eV": -3.64, "lower_mark_eV": -5.0, "upper_mark_eV": -1.8}, "Se 4p": {"electrons_per_atom": 4.7, "centre_eV": -3.41, "lower_mark_eV": -5.5, "upper_mark_eV": -1.2}}, "states_at_the_fermi_level_per_eV_per_atom": 0.42, "mean_states_per_eV_per_atom_in_ranges_from_the_fermi_level": {"−1.5 to 0 eV": 0.41, "−0.3 to 0 eV": 0.39, "0 to 0.3 eV": 0.46, "0 to 1.5 eV": 0.49}, "shares_at_the_fermi_level_percent": {"Se 4p": 46, "Bi 6p": 28, "Mn 3d": 20, "Bi 6s": 2, "the rest": 4}, "states_at_the_fermi_level_per_eV_per_atom_of_its_element": {"Bi 6s": 0.03, "Bi 6p": 0.47, "Mn 3d": 0.33, "Se 4p": 0.39}}, "ground_state": {"method": "r²SCAN+rVV10", "program": "our DFT code", "energy_above_hull_meV_per_atom": 123, "magnetic_order": "ferromagnetic"}, "notes_on_the_results": {"notes": ["Part of Bi 6p lies far down, among the s bands, which pull its lower mark down to −7.6 eV, so that isn't given as a value.", "Within 1.5 eV of the Fermi level the density of states, per eV and atom and averaged over about 0.1 eV, is highest (0.68) at +1.40 eV. Within 1.5 eV of the Fermi level it is lowest (0.37) at −1.10 eV.", "The remaining notes are on the crystal's structure and ground state.", "The Mn ions lie on a symmetry axis and, by a rough count from the net moment, may have their d level partly filled, and no run started from a Jahn–Teller distortion that alternates from ion to ion. So r²SCAN+rVV10 could have missed a gap that needs such a distortion, or an order of the orbitals or charges."]}, "run_times": {"this_property": ["Our DFT code, r²SCAN+rVV10 single point with density of states (4 atoms, 11×11×11 k-mesh, 21×21×21 k-mesh for the density of states, spin-polarised): 45 s on 16 vCPUs (AMD EPYC)."]}}